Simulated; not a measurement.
{"formula": "Co2FeIn", "space_group": "Fm-3m", "property": "magnetic ground state among collinear orders", "method": {"name": "r²SCAN", "program": "dft", "known_error": "On metals of V to Ni other than oxides and halides in our tests, it told rightly whether a magnet has a net moment or is an antiferromagnet in 82 of 96, made strong magnets' net moments 14% too large on average, and gave moments to 13 of 22 that have no magnetic order. Its competing phases and elements may have used any of our builds. Put on one zero, their energies agreed within 0.13 meV per atom in nine of ten, but about one magnetic run in fifty ended in another state."}, "notes": ["The moments are spins alone, and a site's is that within a sphere whose radius is about 0.4 of its atom's shortest bond.", "Moments that are too large can reverse the polarisation's sign, as they do in iron.", "r²SCAN puts the magnetic metals Cr, Fe and Co too low in energy beside many of their compounds, so one that has been made can seem unstable, most of all where that element is among its competing phases.", "In our tests r²SCAN made most magnetic metals' net moments too large, a few by over half. A weak moment can be several times too large, and even a large one may not be real."], "caution": "Some of these results are doubtful; see the notes after them.", "values": {"magnetic_order": "ferromagnetic", "kind_of_order_is_decided_in_this_method": true, "net_moment_μB_per_formula_unit": 5.51, "magnetisation_T": 1.22, "site_moments_μB": {"Co": 1.47, "Fe": 3.06, "In": -0.06}, "spin_polarisation_at_fermi_level_percent": -44, "list_of_orders": [{"order": "parallel spins", "energy_meV_per_magnetic_atom": 0}, {"order": "spins opposed in 1/4 of the Co–Fe pairs at 2.57 Å and 1/3 of the Co–Co pairs at 2.97 Å", "energy_meV_per_magnetic_atom": 112}, {"order": "spins opposed in 1/4 of the Co–Fe pairs at 2.57 Å and half of the Co–Co pairs at 2.97 Å", "energy_meV_per_magnetic_atom": 121}]}, "structure": {"cell": {"a": 5.941}, "sites": [["Co", "8c", 0.25, 0.25, 0.25], ["Fe", "4a", 0, 0, 0], ["In", "4b", 0.5, 0.5, 0.5]], "relaxed_in": "r²SCAN", "starting_structure": "a calculated one from the Open Quantum Materials Database"}, "ground_state": {"method": "r²SCAN", "program": "dft", "energy_above_hull_meV_per_atom": 150}, "notes_on_the_results": {"notes": ["By their coarse meshes of k-points, the list's energies can be several meV off.", "The polarisation is averaged over about 0.1 eV, and is negative since it favours the minority spin.", "This is the lowest state found from nine collinear starts. The list's distances and energies, per Co or Fe atom, are from rougher runs with fewer k-points, on the structure relaxed from parallel spins. With the two compared states relaxed and with the full k-points, the best other state of short period (spins opposed in 1/4 of the Co–Fe pairs at 2.57 Å and half of Co–Co at 2.97 Å) lies 108 meV per Co or Fe atom higher. An order that turns over less often, as with two layers up and two down, or unevenly, as with one spin in four, lies closer to parallel spins, at +88 meV per Co or Fe atom with the full k-points, but isn't counted as the best other state. The list leaves out further states, from +217 up."]}}